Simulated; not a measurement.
{"formula": "PmZnSbO", "space_group": "P4/nmm", "property": "Mössbauer parameters", "of": {"nucleus": "121Sb"}, "method": {"name": "r²SCAN", "program": "our DFT code", "known_error": "In our tests its isomer shifts missed 16 measured ones by 0.5 mm/s on average, and its quadrupole couplings missed 83 measured ones of various elements, three of them Sb's, by 10% in the median."}, "notes": ["The parameters are for atoms at rest. Velocities are for the γ ray of 37.13 keV. The coupling is eQVzz, for the ground level's tabulated quadrupole moment Q of −543 mb (Stone, IAEA, INDC(NDS)-0833, 2021).", "The isomer shift is against InSb, from the density at the nucleus by a straight line that is fitted to the measured shifts of 16 sites. In our tests that line put InSb itself at +0.47 mm/s, and not at zero. How well it ranks similar crystals hasn't been tested. Any hyperfine field from the 4f moments of Pm is left out.", "Spin–orbit coupling is left out, which can move the gradients at and beside Sb. In our tests it moved some heavy elements' by next to nothing, and Bi's in Bi₂Se₃ by over half.", "The remaining notes are on the crystal's structure and ground state.", "Pm is calculated as trivalent, with its 4f electrons held in the core, so their moment and levels are left out. Its PAW file is pslibrary's, regenerated with an added f projector that was set by agreement with VASP.", "With spin–orbit coupling a gap in r²SCAN is usually too narrow, so it needn't be nearer the real one than the gap without.", "The ground state's values with spin–orbit coupling are our DFT code's without it, plus the changes that VASP finds in r²SCAN, since our DFT code can't add it with our PAW files that hold 4f electrons in the core."], "caution": "The crystal's structure or ground state is in some doubt; see the notes after the results.", "structure": {"origin_choice": 2, "cell": {"a": 4.148, "c": 9.533}, "sites": [["Pm", "2c", 0.25, 0.25, 0.3844], ["Zn", "2a", 0.75, 0.25, 0], ["Sb", "2c", 0.25, 0.25, 0.8175], ["O", "2b", 0.75, 0.25, 0.5]], "relaxed_in": "r²SCAN", "starting_structure": "a guess, made by putting other elements into another crystal's structure, and relaxing or resizing it with learned potentials"}, "values": {"sites": {"Sb": {"isomer_shift_mm_per_s": 0.85, "quadrupole_coupling_mm_per_s": -2.16, "Vzz_1e21_V_per_m2": 4.92, "asymmetry": 0, "Vzz_axis": "along c"}}}, "ground_state": {"method": "r²SCAN", "program": "our DFT code", "energy_above_hull_meV_per_atom": 0, "magnetic_order_without_4f_moments": "none"}, "notes_on_the_results": {"notes": ["By Löwdin's projections, Sb's valence shell holds 1.72 s and 4.44 p electrons, of which the p orbital along the axis of Vzz holds 1.46 electrons, and the two across it 1.49 each on average. These counts move charge from anions to cations, so they compare only between sites with like neighbours, and to about 0.03 electron. In our tests an imbalance of under 0.2 electron followed the gradient poorly. In a few test crystals an s electron was worth about −19 mm/s of shift, and a p electron +1.", "The remaining notes are on the crystal's structure and ground state.", "The ground state's band edges weren't searched for again with spin–orbit coupling, so its gap with that may be too wide.", "Without spin–orbit coupling, a narrow gap in r²SCAN of a compound of Sb, Te, Hg or Tl can be too wide as well as too narrow."]}, "run_times": {"this_property": ["Our DFT code, r²SCAN single point with electric field gradients (8 atoms, 256 k-points): 13 s on 4 vCPUs (Intel Xeon).", "Our DFT code, r²SCAN single point (8 atoms, 256 k-points): 16 s on 4 vCPUs (Intel Xeon).", "Together these used 1.9 vCPU-minutes."]}}